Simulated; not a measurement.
{"formula": "Y2ScPd5Al2", "space_group": "P4/mbm", "property": "orbital make-up of the electronic states", "method": {"name": "r²SCAN, with Löwdin's projections of the states", "program": "our DFT code", "known_error": "In our tests on 61 crystals, our DFT code and VASP agreed within 0.05 eV on a centre and 1 point on a share nine times in ten, but another choice of orbitals often changes a share by 10 to 60% of itself, and typically moves a centre by 0.1 eV, or by 0.3 for an early metal's d and 0.7 for a metal's p."}, "notes": ["Our DFT code projects the states on free atoms' orbitals, made orthogonal by Löwdin's method, and our own script averages over energy, so counts and shares are approximate.", "A shell's centre is the mean energy of the middle 80% of its filled states, over all its element's atoms, and its marks are the means around their 10% and 90% points. Its count includes its share of the bonds, so a formally empty shell has one too.", "Energies are from the Fermi level, and states are counted down to −12 eV, or −17 for Y 4d, Sc 3d and Al 3p. A shell may have gaps between its marks, so its centre is a mean and needn't be a level. Weight in a distant band can pull a mark far out, and the centre too.", "Densities of states are of both spins, and are converged to about 5%, except beside narrow peaks and in dips. Those at the Fermi level are averaged over about 0.1 eV, so beside a steep edge they take in its tail.", "The rest of the states lies in shells that aren't named, such as most elements' outer s, or in no orbital, as between the atoms. Most metals' empty p shells aren't projected on, so their neighbours' counts and shares take in part of that weight.", "The d shells of Y and Sc are wide enough to take in part of the neighbours' states, so their weight in the filled states and at the Fermi level can be too high."], "values": {"filled_shells": {"Y 4d": {"electrons_per_atom": 2.0, "centre_eV": -2.59, "lower_mark_eV": -5.5, "upper_mark_eV": -0.3}, "Sc 3d": {"electrons_per_atom": 1.6, "centre_eV": -2.03, "lower_mark_eV": -4.3, "upper_mark_eV": -0.2}, "Pd 4d": {"electrons_per_atom": 9.3, "centre_eV": -3.57, "lower_mark_eV": -4.9, "upper_mark_eV": -2.3}, "Al 3p": {"electrons_per_atom": 2.2, "centre_eV": -3.4, "lower_mark_eV": -5.8, "upper_mark_eV": -0.5}}, "states_at_the_fermi_level_per_eV_per_atom": 0.61, "mean_states_per_eV_per_atom_in_ranges_from_the_fermi_level": {"−1.5 to 0 eV": 0.46, "−0.3 to 0 eV": 0.58, "0 to 0.3 eV": 0.6, "0 to 1.5 eV": 0.61}, "shares_at_the_fermi_level_percent": {"Y 4d": 25, "Pd 4d": 22, "Al 3p": 17, "Sc 3d": 11, "the rest": 24}, "states_at_the_fermi_level_per_eV_per_atom_of_its_element": {"Y 4d": 0.76, "Sc 3d": 0.69, "Pd 4d": 0.27, "Al 3p": 0.53}}, "structure": {"cell": {"a": 10.055, "c": 3.609}, "sites": [["Y", "4g", 0.1761, 0.6761, 0], ["Sc", "2a", 0, 0, 0], ["Pd", "2c", 0, 0.5, 0.5], ["Pd", "8j", 0.0644, 0.2104, 0.5], ["Al", "4g", 0.3781, 0.8781, 0]], "relaxed_in": "r²SCAN", "starting_structure": "a calculated one from the Alexandria database"}, "ground_state": {"method": "r²SCAN", "program": "our DFT code", "energy_above_hull_meV_per_atom": 87, "magnetic_order": "none"}, "notes_on_the_results": {"notes": ["Within 1.5 eV of the Fermi level the density of states, per eV and atom and averaged over about 0.1 eV, is highest (0.76) at +0.65 eV. Within 1.5 eV of the Fermi level it is lowest (0.33) at the lower end of that range."]}, "run_times": {"this_property": ["Our DFT code, r²SCAN single point with density of states (20 atoms, 160 k-points, 882-point k-mesh for the density of states): 78 s on 16 vCPUs (Intel Xeon)."]}}